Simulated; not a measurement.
{"series": "added N (1/3 for each (1×1) cell), on bare close-packed faces of the class: metal", "what_changes": "the material, and with it the slab's cell and thickness", "about": "These values are gathered from the members' own records, and the series may have further members that aren't given here. A pair of members is compared in the methods that have both. The methods disagree on it if two put it in opposite orders, each by more than any stated margin, and it's otherwise too close to tell if one is within that margin. Signs are counted likewise. A percentage is null where the mean size is within the margin. Agreement between methods doesn't show that they're right.", "quantities": [{"quantity": "the mean energy of 1/2 N₂(g) → N(surface), in eV", "methods_and_checks": ["r²SCAN+rVV10, on the lowest structures that a search on learned potentials and DFT's relaxations found. A mean or a change counts from the starting surface. RPBE and rev-vdW-DF2 are single points on the r²SCAN+rVV10 structures and lattice, and of those only rev-vdW-DF2 has dispersion. The cell keeps the untreated lattice, so a modified layer can be strained. Energies have no zero-point, thermal or spin–orbit terms, and none is a barrier. Against measurements, r²SCAN+rVV10 overbound atoms on metals by a mean 12% of their bonds (28% for halogens), where RPBE erred by 5%, and its shifts of levels were off by 38%. Both missed our marks."], "members": [{"member": "bare Ag(111), at 4.6 per nm²", "note": "Back bonds broken in the cell: 14. Added atoms that lie beneath a neighbour: 0. Atoms other than H, N, O, S and halogens that lie over 1.2 Å from the starting places that they best match: 3 Ag (up to 1.9 Å). New bonds among the surface's own atoms: 2 Ag–Ag.", "r²SCAN+rVV10": 2.6, "RPBE": 3.14, "rev-vdW-DF2": 2.65}, {"member": "bare Al(111), at 4.8 per nm²", "note": "Back bonds broken in the cell: 1. Added atoms that lie beneath a neighbour: 1.", "r²SCAN+rVV10": -1.74, "RPBE": -0.98, "rev-vdW-DF2": -1.59}, {"member": "bare Cu(111), at 6.1 per nm²", "note": "Back bonds broken in the cell: 14. Added atoms that lie beneath a neighbour: 0. Atoms other than H, N, O, S and halogens that lie over 1.2 Å from the starting places that they best match: 2 Cu (up to 1.7 Å). New bonds among the surface's own atoms: 3 Cu–Cu.", "r²SCAN+rVV10": 1.02, "RPBE": 1.71, "rev-vdW-DF2": 1.19}, {"member": "bare Ir(111), at 5.2 per nm²", "note": "The added atoms lie on the surface, and break none of its back bonds.", "r²SCAN+rVV10": -0.2, "RPBE": 0.3, "rev-vdW-DF2": -0.11}, {"member": "bare Rh(111), at 5.4 per nm²", "note": "The added atoms lie on the surface, and break none of its back bonds. Its own record lists a doubt.", "r²SCAN+rVV10": -0.45, "RPBE": 0.1, "rev-vdW-DF2": -0.35}, {"member": "bare Ru(0001), at 5.3 per nm²", "note": "The added atoms lie on the surface, and break none of its back bonds.", "r²SCAN+rVV10": -1.05, "RPBE": -0.46, "rev-vdW-DF2": -0.93}], "agreement": {"margin": 0.03, "all methods": {"on_each_member's_sign": {"agree": 4, "disagree": 2}, "on_each_pair's_order": {"agree": 15, "disagree": 0}}, "RPBE against r²SCAN+rVV10": {"on_each_member's_sign": {"agree": 4, "disagree": 2}, "on_each_pair's_order": {"agree": 15, "disagree": 0}, "mean_difference": 0.605, "mean_absolute_difference_as_percent_of_the_mean_size": 51.4, "mean_absolute_difference_in_changes_between_members_as_percent_of_their_mean_size": 6.4}, "rev-vdW-DF2 against r²SCAN+rVV10": {"on_each_member's_sign": {"agree": 6, "disagree": 0}, "on_each_pair's_order": {"agree": 15, "disagree": 0}, "mean_difference": 0.113, "mean_absolute_difference_as_percent_of_the_mean_size": 9.6, "mean_absolute_difference_in_changes_between_members_as_percent_of_their_mean_size": 2.8}}}, {"quantity": "the change of the work function, in eV", "methods_and_checks": [{"for": ["bare Ag(111), at 4.6 per nm²", "bare Al(111), at 4.8 per nm²", "bare Cu(111), at 6.1 per nm²"], "about": "r²SCAN+rVV10, on the lowest structures that a search on learned potentials and DFT's relaxations found. A mean or a change counts from the starting surface. RPBE and rev-vdW-DF2 are single points on the r²SCAN+rVV10 structures and lattice, and of those only rev-vdW-DF2 has dispersion. The cell keeps the untreated lattice, so a modified layer can be strained. Energies have no zero-point, thermal or spin–orbit terms, and none is a barrier. Against measurements, r²SCAN+rVV10 overbound atoms on metals by a mean 12% of their bonds (28% for halogens), where RPBE erred by 5%, and its shifts of levels were off by 38%. Both missed our marks. A rebuilt layer's shift of levels depends on the structure that its search ended in, which all the methods share. In 76 such layers a second search moved it by a mean 22% (0.24 eV) in r²SCAN+rVV10, and by up to 2 eV, with a change of sign. It moved 78 plain overlayers' shifts by a mean 4%, and seven of those by 0.05 to 0.5 eV."}, {"for": ["bare Ir(111), at 5.2 per nm²", "bare Rh(111), at 5.4 per nm²", "bare Ru(0001), at 5.3 per nm²"], "about": "r²SCAN+rVV10, on the lowest structures that a search on learned potentials and DFT's relaxations found. A mean or a change counts from the starting surface. RPBE and rev-vdW-DF2 are single points on the r²SCAN+rVV10 structures and lattice, and of those only rev-vdW-DF2 has dispersion. The cell keeps the untreated lattice, so a modified layer can be strained. Energies have no zero-point, thermal or spin–orbit terms, and none is a barrier. Against measurements, r²SCAN+rVV10 overbound atoms on metals by a mean 12% of their bonds (28% for halogens), where RPBE erred by 5%, and its shifts of levels were off by 38%. Both missed our marks."}], "members": [{"member": "bare Ag(111), at 4.6 per nm²", "r²SCAN+rVV10": 0.29, "RPBE": 0.26, "rev-vdW-DF2": 0.26}, {"member": "bare Al(111), at 4.8 per nm²", "r²SCAN+rVV10": -0.1, "RPBE": -0.11, "rev-vdW-DF2": -0.05}, {"member": "bare Cu(111), at 6.1 per nm²", "r²SCAN+rVV10": -0.05, "RPBE": -0.06, "rev-vdW-DF2": -0.02}, {"member": "bare Ir(111), at 5.2 per nm²", "r²SCAN+rVV10": 0.39, "RPBE": 0.36, "rev-vdW-DF2": 0.34}, {"member": "bare Rh(111), at 5.4 per nm²", "note": "Its own record lists a doubt.", "r²SCAN+rVV10": 0.56, "RPBE": 0.5, "rev-vdW-DF2": 0.46}, {"member": "bare Ru(0001), at 5.3 per nm²", "r²SCAN+rVV10": 0.42, "RPBE": 0.42, "rev-vdW-DF2": 0.41}], "agreement": {"margin": 0.03, "all methods": {"on_each_member's_sign": {"agree": 5, "disagree": 0, "too_close_to_tell": 1}, "on_each_pair's_order": {"agree": 13, "disagree": 0, "too_close_to_tell": 2}}, "RPBE against r²SCAN+rVV10": {"on_each_member's_sign": {"agree": 6, "disagree": 0}, "on_each_pair's_order": {"agree": 14, "disagree": 0, "too_close_to_tell": 1}, "mean_difference": -0.0233, "mean_absolute_difference_as_percent_of_the_mean_size": 7.7, "mean_absolute_difference_in_changes_between_members_as_percent_of_their_mean_size": 7.9}, "rev-vdW-DF2 against r²SCAN+rVV10": {"on_each_member's_sign": {"agree": 5, "disagree": 0, "too_close_to_tell": 1}, "on_each_pair's_order": {"agree": 13, "disagree": 0, "too_close_to_tell": 2}, "mean_difference": -0.0183, "mean_absolute_difference_as_percent_of_the_mean_size": 14.9, "mean_absolute_difference_in_changes_between_members_as_percent_of_their_mean_size": 21.0}}}]}